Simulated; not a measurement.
{"formula": "InAs", "space_group": "F-43m", "property": "the gap, split-off energies, and Rashba and valley splittings of an insulator", "method": {"name": "a study of the band edges with spin–orbit coupling, starting from the crystal as relaxed in r²SCAN+rVV10", "program": "dft", "settings": {"functional": "r2SCAN"}, "run_in": "r²SCAN with spin–orbit coupling", "as_run": ["The DFT code calculated the crystal again in r²SCAN with spin–orbit coupling, self-consistently and with no atom moved."], "in_general": "The DFT code finds the band edges self-consistently with spin–orbit coupling, on the ground state's structure. A Rashba or other linear coefficient is half the slope at which the spins' branches part, from where time reversal joins them. In r²SCAN, split-off energies lie typically 5% under the measurements in Carrier and Wei (arXiv:cond-mat/0403409). One giant Rashba splitting matches Sakano's photoemission (arXiv:1205.3005). The gaps are too narrow. The DFT code gives the levels and spins. Our own scripts take their differences and slopes, and take the crystal field out of a split-off energy by Hopfield's model."}, "notes": ["The DFT code calculated the crystal again in r²SCAN with spin–orbit coupling, self-consistently and with no atom moved."], "structure": {"cell": {"a": 6.083}, "sites": [["In", "4a", 0, 0, 0], ["As", "4c", 0.25, 0.25, 0.25]], "relaxed_in": "r²SCAN+rVV10", "starting_structure": "a measured one from the Crystallography Open Database"}, "values": {"band_gap_with_spin–orbit_coupling_in_r²SCAN_in_eV": 0, "split-off_energy_of_the_valence_edge_in_r²SCAN_in_eV": null, "spin_splitting_at_the_valence_edge_in_r²SCAN_in_meV": null, "linear_coefficient_of_the_valence_edge's_spin_splitting_in_r²SCAN_in_eV_Å": null, "share_of_Rashba's_pattern_in_the_valence_edge's_spins_in_r²SCAN_in_%": null, "share_of_the_valence_edge's_spins_on_one_axis_in_r²SCAN_in_%": null, "overall_share_of_the_valence_edge's_spins_on_one_axis_in_r²SCAN_in_%": null, "split-off_energy_of_the_conduction_edge_in_r²SCAN_in_eV": null, "spin_splitting_at_the_conduction_edge_in_r²SCAN_in_meV": null, "linear_coefficient_of_the_conduction_edge's_spin_splitting_in_r²SCAN_in_eV_Å": null, "share_of_Rashba's_pattern_in_the_conduction_edge's_spins_in_r²SCAN_in_%": null, "share_of_the_conduction_edge's_spins_on_one_axis_in_r²SCAN_in_%": null, "overall_share_of_the_conduction_edge's_spins_on_one_axis_in_r²SCAN_in_%": null, "valley_splitting_of_the_valence_edge_in_r²SCAN_in_meV": null}, "notes_on_the_results": {"notes": ["Band gap with the coupling: none, or under 0.05 eV, against 0.15 eV without it. So the crystal has no band edges to tell of in this functional."]}, "run_times": {"this_calculation": ["r²SCAN single point, 2 runs (2 atoms): 3 s (6×6×6 k-mesh) and 4 s (9×9×9 k-mesh) on 4 vCPUs (Intel Xeon).", "r²SCAN single point with band energies, 3 runs (2 atoms, 7×7×7 k-mesh): from 3 s (bands at 2 k-points) to 7 s (bands at 83 k-points) on 4 vCPUs (Intel Xeon), summing to 14 s.", "r²SCAN+SOC single point with band energies (2 atoms, 7×7×7 k-mesh, with a search for the band edges over many further k-points): 37 s on 4 vCPUs (Intel Xeon).", "Together these used 3.9 vCPU-minutes."]}}